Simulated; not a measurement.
{"formula": "Ag2CO3", "space_group": "P2_1/m", "property": "core-level binding energy in X-ray photoemission", "of": {"line": "Ag 3d5/2"}, "method": {"name": "HSE06 without the valence electrons' spin–orbit coupling, with a core electron taken out of one atom in a supercell of 72 atoms, and the valence electrons relaxed (ΔSCF)", "program": "dft", "known_error": "In our tests without moments, this calculation in HSE06 put 15 measured lines of elements past Ti too low by 0.4 to 2.8 eV, so only differences between one element's crystals should be set against measurements."}, "notes": ["The hole leaves the supercell charged. The DFT code adds 0.51 eV for its periodic images, with the electrons' permittivity of 3.8 to 4.5 that it gives in r²SCAN.", "Counted from the valence band's top, an energy tells as much of that top as of the atom's charge, and a spectrum that is counted from the Fermi level would lie higher.", "The energies are the calculation's own, with no measured line to set their scale. In the supercell, the DFT code's search for a lower state of the electrons was off. Satellites, vibrations and surfaces are left out.", "The remaining notes are on the crystal's structure and ground state.", "r²SCAN puts Cu's and Ag's filled d levels too high, so such a compound's gap is typically 0.8 to 1.5 eV too narrow, and can close."], "structure": {"cell": {"a": 3.181, "b": 9.642, "c": 4.904, "beta": 93.62}, "sites": [["Ag", "4f", 0.236, 0.0716, 0.2007], ["C", "2e", 0.797, 0.25, 0.7148], ["O", "2e", 0.9738, 0.25, 0.9603], ["O", "4f", 0.2906, 0.6348, 0.4068]], "relaxed_in": "r²SCAN", "starting_structure": "a measured one from the Crystallography Open Database"}, "values": {"binding_energy_from_the_valence_band_top_eV": 365.07, "counted_from": "the valence band's top"}, "ground_state": {"method": "r²SCAN", "program": "dft", "energy_above_hull_meV_per_atom": 0, "magnetic_order": "none"}, "notes_on_the_results": {"notes": ["The same calculation in plain r²SCAN gives 367.96 eV. Part of that difference is the core's own, and alike in all of the element's crystals."]}, "run_times": {"this_property": ["HSE06 single point (12 atoms, 56 k-points): 27 s on 16 vCPUs (AMD EPYC).", "r²SCAN DFPT permittivity and Born charges with their ground state (12 atoms, 210 k-points, 480-point k-mesh for the field's response in a reduced basis): 2.5 min on 16 vCPUs (AMD EPYC).", "pydefect, image-charge correction: 2 s on 4 vCPUs (AMD EPYC).", "HSE06 ΔSCF core-level binding energy from a ground state and a spin-polarised core-hole run (72 atoms, 12 k-points): 54 min on 32 vCPUs (Intel Xeon).", "r²SCAN single point (12 atoms, 72 k-points): 12 s on 4 vCPUs (Intel Xeon).", "r²SCAN ΔSCF core-level binding energy from a ground state and a spin-polarised core-hole run (72 atoms, 12 k-points): 83 s on 16 vCPUs (AMD EPYC).", "Together these used 30 vCPU-hours."]}}